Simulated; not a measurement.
{"material": "amorphous In₆₅Ga₂₃Ge₁₂ oxide", "family": "amorphous oxide semiconductors", "design": {"base": "In", "second": "Ge", "second_percent": 12, "third": "Ga", "third_percent": 23, "fourth": null, "fourth_percent": 0}, "nominal_atomic_percent": {"Ga": 8.98, "Ge": 4.69, "In": 25.39, "O": 60.94}, "method": "One cell of this glass, which learned potentials quenched from the melt and DFT then relaxed. One cell's values scatter about the glass's. Springs kept the hot anions from pairing. So fast a quench leaves more disorder than a real glass has, and the composition may really crystallise or unmix. VASP then calculated the cells in r²SCAN+rVV10 at one k-point, without spin. A cell counts as relaxed if no force is over 0.15 eV/Å. A learned potential proposes how the ions follow a strain or a field, and directions in which it slides are pinned. That can leave one cell's modulus a fifth too high. The moduli are Voigt's averages, an upper bound. Neighbours are counted within 1.32 times the cation's usual distance to its three nearest anions, and their means are over the cations. The mean bond length averages each kind of bond's median. The formation energy is from the elements' crystals and molecules, whose runs had their own cutoff and k-meshes, with no correction. The electrons' responses are plain r²SCAN's. The spectrum is of independent electrons on a finer mesh, with the empty bands raised by HSE06's shift. Tauc's line is fitted where α is 30,000 to 200,000 per cm, and no gap is given where it ends well below the cells' lowest transitions. The index is at 633 nm, from ε∞ in a finite field, with that spectrum's dispersion.", "check_against_measurements": {"summary": "Against measurements on dense films and bulk glasses of oxides and oxynitrides, this method's mean error, and its root-mean-square error in a change, were: density 1% low and 5% (45 cases); Young's modulus 18% low and 21% (29 cases); index 1% high and 3% (34 cases); dielectric constant κ 3% low and 37% (76 cases); Tauc gap 13% low and 23% (31 cases, and 1 with no value). Over amorphous materials of all sorts, they were 1% high and 2% for 50 bond lengths, and 1% high and 13% for 53 coordination numbers. No formation energy or thermal conductivity was compared.", "properties": {"density": {"bar": "met", "least_change_taken_as_resolved": "12%"}, "Young's modulus": {"bar": "missed, with an error in a change of 21% (23% among films), against a bar of 11% and 64% for predicting no change", "least_change_taken_as_resolved": "26%"}, "refractive index": {"bar": "missed, with an error in a change of 4.1% among films, against a bar of 3.5% and 19% for predicting no change", "least_change_taken_as_resolved": "7%"}, "dielectric constant κ": {"bar": "missed, with an error in a change of 37% (45% among films), against a bar of 15% and 90% for predicting no change", "least_change_taken_as_resolved": "57%"}, "mean bond length": {"bar": "missed, with an error in a change of 2.7% among films, against a bar of 2% and 22% for predicting no change", "least_change_taken_as_resolved": "4%"}, "mean coordination number": {"bar": "missed, with an error in a change of 13% (15% among films), against a bar of 10% and 69% for predicting no change", "least_change_taken_as_resolved": "17%"}}}, "atoms_in_the_cell": {"Ga": 9, "Ge": 4, "In": 25, "O": 59}, "density_g_per_cm3": 6.304, "youngs_modulus_gpa": 110.537, "mean_coordination": 5.342, "mean_bond_length_angstrom": 2.074, "formation_energy_ev_per_atom": -1.838, "bulk_modulus_gpa": 105.678, "shear_modulus_gpa": 41.691, "failures": [], "structure_from_the_learned_potential": {"cubic_cell_side_angstrom": 10.787, "positions_angstrom": {"Ga": [[9.735, 10.42, 7.9], [7.261, 5.626, 9.441], [3.233, 9.7, 5.178], [0.479, 0.54, 4.806], [3.416, 6.65, 4.166], [2.629, 4.247, 1.638], [5.084, 3.966, 3.677], [2.84, 1.225, 3.253], [8.689, 7.306, 1.523]], "Ge": [[10.254, 2.405, 7.002], [9.579, 8.728, 4.198], [10.689, 2.197, 2.061], [6.962, 0.107, 5.955]], "In": [[6.461, 7.527, 4.052], [4.17, 9.547, 1.725], [5.472, 5.218, 6.56], [2.299, 1.382, 7.072], [1.749, 5.203, 7.868], [9.749, 7.545, 9.231], [7.088, 8.215, 7.146], [6.984, 9.247, 10.514], [1.867, 8.838, 9.881], [9.147, 5.778, 6.322], [1.086, 7.961, 6.386], [1.055, 7.11, 1.716], [5.227, 6.469, 1.281], [4.632, 3.786, 9.422], [7.999, 4.398, 1.549], [10.604, 4.566, 10.596], [4.105, 8.401, 7.89], [10.073, 10.179, 0.34], [4.972, 0.451, 8.581], [5.216, 1.94, 1.259], [7.925, 0.026, 2.719], [2.218, 1.497, 10.536], [8.258, 3.089, 4.664], [0.467, 4.824, 4.201], [7.597, 2.626, 8.598]], "O": [[4.634, 7.681, 3.163], [5.794, 5.2, 10.563], [4.025, 2.591, 3.034], [3.476, 3.202, 0.331], [0.057, 8.151, 0.109], [7.85, 8.957, 3.862], [8.404, 4.137, 10.181], [5.343, 8.33, 0.54], [3.405, 0.697, 1.267], [6.204, 0.073, 1.472], [0.994, 0.975, 2.779], [7.368, 1.066, 4.515], [6.36, 3.85, 5.044], [2.538, 8.398, 1.084], [0.99, 3.095, 7.613], [8.299, 6.631, 8.02], [3.285, 7.862, 5.664], [3.683, 4.598, 7.799], [6.4, 1.279, 7.171], [9.32, 1.506, 8.313], [0.28, 0.626, 6.851], [6.393, 3.386, 2.282], [9.299, 3.116, 2.682], [9.7, 5.688, 1.343], [2.257, 7.409, 8.246], [5.942, 9.456, 5.722], [1.662, 5.424, 0.573], [0.066, 8.881, 8.02], [5.896, 2.019, 9.883], [6.461, 4.333, 8.211], [0.683, 5.763, 6.15], [1.349, 9.586, 5.055], [10.095, 7.785, 2.804], [0.939, 10.763, 10.034], [9.42, 0.944, 1.481], [7.958, 7.128, 10.472], [4.057, 5.172, 2.379], [8.86, 9.723, 9.455], [2.162, 1.453, 5.027], [3.578, 10.41, 6.87], [7.178, 6.395, 2.31], [4.179, 5.18, 4.924], [9.835, 7.8, 5.637], [0.464, 2.644, 0.395], [3.366, 1.845, 8.767], [5.509, 6.94, 7.852], [9.237, 5.0, 4.44], [10.233, 2.29, 5.178], [8.404, 9.177, 1.292], [6.168, 9.501, 8.613], [7.077, 6.574, 5.709], [8.89, 3.645, 6.949], [3.663, 9.768, 9.469], [1.231, 3.583, 2.743], [1.705, 6.412, 3.573], [10.783, 5.674, 8.899], [8.356, 9.991, 6.661], [3.791, 10.423, 3.62], [9.815, 10.448, 4.04]]}}, "structure_relaxed_by_dft": {"cubic_cell_side_angstrom": 10.763, "positions_angstrom": {"Ga": [[9.737, 10.391, 7.875], [7.223, 5.628, 9.416], [3.277, 9.672, 5.164], [0.49, 0.542, 4.783], [3.396, 6.624, 4.13], [2.635, 4.206, 1.652], [5.067, 3.959, 3.678], [2.83, 1.219, 3.223], [8.661, 7.293, 1.532]], "Ge": [[10.244, 2.405, 6.995], [9.539, 8.713, 4.205], [10.655, 2.188, 2.049], [6.938, 0.11, 5.944]], "In": [[6.42, 7.496, 4.047], [4.169, 9.531, 1.708], [5.46, 5.207, 6.553], [2.321, 1.407, 7.038], [1.754, 5.2, 7.867], [9.732, 7.529, 9.207], [7.088, 8.191, 7.128], [6.975, 9.236, 10.485], [1.875, 8.811, 9.859], [9.138, 5.758, 6.32], [1.102, 7.932, 6.348], [1.044, 7.079, 1.71], [5.186, 6.465, 1.263], [4.625, 3.77, 9.387], [7.966, 4.399, 1.554], [10.578, 4.547, 10.57], [4.113, 8.381, 7.874], [10.062, 10.154, 0.348], [4.973, 0.451, 8.567], [5.201, 1.943, 1.242], [7.896, 0.03, 2.711], [2.212, 1.492, 10.484], [8.231, 3.085, 4.661], [0.443, 4.776, 4.195], [7.6, 2.629, 8.602]], "O": [[4.603, 7.698, 3.147], [5.765, 5.177, 10.549], [3.951, 2.645, 2.98], [3.47, 3.192, 0.309], [0.061, 8.135, 0.115], [7.807, 8.93, 3.854], [8.383, 4.129, 10.167], [5.343, 8.316, 0.522], [3.38, 0.697, 1.26], [6.176, 0.075, 1.462], [0.977, 0.946, 2.771], [7.337, 1.069, 4.502], [6.328, 3.811, 5.056], [2.547, 8.355, 1.086], [1.003, 3.095, 7.625], [8.281, 6.613, 8.007], [3.293, 7.832, 5.658], [3.678, 4.58, 7.762], [6.393, 1.288, 7.165], [9.304, 1.492, 8.296], [0.302, 0.627, 6.822], [6.361, 3.38, 2.286], [9.253, 3.102, 2.676], [9.686, 5.676, 1.353], [2.276, 7.375, 8.243], [5.899, 9.435, 5.717], [1.663, 5.391, 0.571], [0.098, 8.849, 7.989], [5.903, 2.004, 9.875], [6.445, 4.312, 8.192], [0.683, 5.733, 6.135], [1.376, 9.563, 5.019], [10.077, 7.787, 2.805], [0.937, 10.731, 9.989], [9.385, 0.944, 1.467], [7.936, 7.116, 10.453], [4.027, 5.198, 2.394], [8.853, 9.69, 9.429], [2.172, 1.484, 5.005], [3.571, 10.395, 6.865], [7.14, 6.374, 2.308], [4.17, 5.173, 4.923], [9.801, 7.786, 5.649], [0.457, 2.619, 0.373], [3.383, 1.858, 8.734], [5.518, 6.914, 7.871], [9.19, 5.004, 4.423], [10.224, 2.316, 5.162], [8.38, 9.165, 1.296], [6.171, 9.481, 8.583], [7.053, 6.551, 5.702], [8.88, 3.646, 6.953], [3.672, 9.752, 9.465], [1.198, 3.549, 2.726], [1.671, 6.379, 3.573], [10.75, 5.662, 8.874], [8.342, 9.965, 6.634], [3.825, 10.421, 3.609], [9.769, 10.436, 4.053]]}}, "run_times": ["melt and quench on the learned potential PET-MAD-S 1.6 (with VASP's single points, to correct its pressure), 6 runs (97 to 100 atoms): 3,570 to 5,127 s each on 16 vCPUs (AMD EPYC).", "r²SCAN+rVV10 relaxation in VASP, 6 runs (97 to 100 atoms): 1,145 to 5,821 s each on 16 vCPUs (AMD EPYC).", "r²SCAN response to a field in VASP, 4 runs (97 to 100 atoms): 2,603 to 3,782 s each on 16 vCPUs (AMD EPYC).", "r²SCAN+rVV10 force constants in VASP, 4 runs (97 to 100 atoms): 1,331 to 2,330 s each on 16 vCPUs (AMD EPYC).", "r²SCAN+rVV10 elastic constants in VASP, 6 runs (97 to 100 atoms): 2,186 to 3,797 s each on 16 vCPUs (AMD EPYC, Intel Xeon).", "HSE06 levels in VASP, 4 runs (97 to 100 atoms): 490 to 570 s each on 16 vCPUs (AMD EPYC, Intel Xeon).", "r²SCAN optical spectrum in VASP, 4 runs (97 to 100 atoms): 2,239 to 2,384 s each on 16 vCPUs (AMD EPYC)."]}